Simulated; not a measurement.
{"formula": "Rb2ZnCl4", "space_group": "Pnma", "property": "spin–orbit splittings at the band edges", "method": {"name": "r²SCAN with spin–orbit coupling", "program": "dft", "known_error": "In our tests on 11 semiconductors with no atom heavier than tellurium, r²SCAN's split-off energies were typically 5% under the measured ones (in Carrier and Wei, arXiv:cond-mat/0403409), while its gaps are usually too narrow, and its spin splittings have had only one test against measurement (Sakano et al., arXiv:1205.3005)."}, "notes": ["The bands, and so the gap, were made self-consistent with spin–orbit coupling, with no atom moved.", "The crystal has an inversion, which with time reversal keeps every level twofold, so no band's spins are split.", "The remaining notes are on the crystal's structure and ground state.", "The gap of a halide in r²SCAN+rVV10 is typically 25 to 35% too narrow, by our tests."], "values": {"r²SCAN_gap_without_the_coupling_eV": 5.23, "r²SCAN_gap_with_the_coupling_eV": 5.22, "valence_top_at": "Γ", "conduction_bottom_at": "Γ", "valence_spin_splitting_meV": 0, "valence_spin_splitting_coefficient_α_eV_Å": 0, "conduction_spin_splitting_meV": 0, "conduction_spin_splitting_coefficient_α_eV_Å": 0}, "structure": {"cell": {"a": 9.23, "b": 7.092, "c": 12.513}, "sites": [["Rb", "4c", 0.0201, 0.25, 0.1743], ["Rb", "4c", 0.3726, 0.25, 0.9128], ["Zn", "4c", 0.2737, 0.25, 0.5763], ["Cl", "4c", 0.0161, 0.25, 0.9088], ["Cl", "4c", 0.1853, 0.25, 0.4074], ["Cl", "8d", 0.1757, 0.506, 0.6541]], "relaxed_in": "r²SCAN+rVV10", "starting_structure": "a calculated one from the Materials Project"}, "ground_state": {"method": "r²SCAN+rVV10", "program": "dft", "energy_above_hull_meV_per_atom": 0, "magnetic_order": "none"}, "notes_on_the_results": {"notes": ["Without the coupling, neither edge is a threefold level that lies clear of the other bands, so no split-off energy is given."]}, "run_times": {"this_property": ["r²SCAN single point (28 atoms, 12 k-points): 14 s on 4 vCPUs (AMD EPYC).", "r²SCAN single point (28 atoms, 48 k-points): 12 s on 16 vCPUs (AMD EPYC).", "r²SCAN single point with band energies (28 atoms, 12 k-points, bands at 44 k-points): 23 s on 16 vCPUs (AMD EPYC).", "r²SCAN single point with band energies (28 atoms, 12 k-points, bands at 4 k-points): 23 s on 4 vCPUs (AMD EPYC).", "r²SCAN+SOC single point with band energies (28 atoms, 12 k-points, with a search for the band edges over many further k-points): 40 s on 16 vCPUs (AMD EPYC).", "Together these used 22 vCPU-minutes."]}}